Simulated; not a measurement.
{"formula": "CaMgB14", "space_group": "Imma", "property": "lattice thermal conductivity", "of": {"temperature_K": 300}, "method": {"name": "the phonons' Boltzmann equation with three-phonon, four-phonon and isotope scattering, and wave-like tunnelling between branches, on forces from r²SCAN", "program": "The DFT code, phono3py 4.13 and FourPhonon 1.3, with our own scripts for the force constants", "known_error": "In our test of r²SCAN near 300 K on 44 crystals that are bonded in three dimensions, it lay typically 13% above single crystals' measured values and 50% above polycrystals', and one in ten was off by a factor of 2."}, "notes": ["The conductivity is a mean over directions, for the perfect lattice as it is at 0 K, whether or not that survives to this temperature.", "The force constants were fitted to the forces in 46 randomly displaced supercells, with Born charges found by perturbation theory with r²SCAN.", "The strongest bonds set the cubic forces' share, which says little of a loosely held atom.", "The carriers' medians are weighted by the heat that each mode carries, and that of the free path needn't be the product of the other two. These medians follow whichever modes still carry the heat, so more scattering can raise them.", "Branches are counted from the lowest at each wavevector.", "The phonons' mesh has 150 wavevectors, and a listed mode's share of the heat is that of all its equivalent wavevectors together. The modes nearest Γ also stand for the longer waves that the mesh misses, so their shares, and those of the lowest frequencies, depend on the mesh.", "Tunnelling between branches is in the conductivity, and is left out of the shares of the heat and of the medians.", "The crystal is taken as perfectly ordered, and any mixing of its elements on one kind of site, as in a solid solution, would usually lower the conductivity, and greatly if their masses differ widely.", "Wavevectors q are in the reciprocal axes of the conventional cell. After ≡ comes the shortest equivalent one.", "The remaining notes are on the crystal's structure and ground state.", "The gap in r²SCAN is typically 20 to 30% too narrow, by our tests."], "caution": "Some of these results are doubtful; see the notes after them.", "structure": {"cell": {"a": 5.929, "b": 10.632, "c": 8.256}, "sites": [["Ca", "4e", 0, 0.25, 0.6395], ["Mg", "4c", 0.25, 0.25, 0.25], ["B", "8h", 0, 0.0829, 0.1716], ["B", "8h", 0, 0.1374, 0.3763], ["B", "8h", 0, 0.1654, 0.973], ["B", "16j", 0.158, 0.0599, 0.8392], ["B", "16j", 0.2482, 0.0772, 0.0455]], "relaxed_in": "r²SCAN", "starting_structure": "a calculated one from the Alexandria database"}, "values": {"conductivity_W_per_m_K": 26, "conductivity_by_axis_W_per_m_K": null, "isotopically_pure_conductivity_W_per_m_K": 30, "conductivity_in_100_nm_grains_W_per_m_K": 13, "frequency_below_which_heat_is_carried_in_100_nm_grains_cm-1": {"50%": 218, "90%": 443}, "percent_of_heat_by_the_lowest_three_branches_in_100_nm_grains": 39, "lattice_thermal_diffusivity_mm2_per_s": 10, "isochoric_heat_capacity_MJ_per_m3_K": 2.53, "heat_carriers": {"median_free_path_nm": 130, "median_speed_km_per_s": 6.2, "median_lifetime_ps": 19, "percent_of_heat_capacity_that_carries_half_the_heat": 0.6}, "frequency_below_which_heat_is_carried_cm-1": {"50%": 130, "90%": 361}, "percent_of_heat_by_frequency_cm-1": {"0 to 100": 16, "100 to 150": 42, "150 to 200": 11, "200 to 250": 9, "250 to 300": 6, "300 to 350": 5, "350 to 400": 4, "400 to 450": 2, "over 450": 5}, "percent_of_heat_by_branch": {"1": 17, "2": 29, "3": 17, "4": 4, "5": 1, "6": 0, "7 to 96": 31}, "modes_that_carry_the_most_heat": [{"branch": 3, "at": "q = (0, 1/3, 0)", "equivalent_wavevectors": 2, "frequency_cm-1": 122, "speed_km_per_s": 11, "lifetime_ps": 46, "percent_of_heat": 8.3}, {"branch": 2, "at": "q = (0, 1/3, 1/5)", "equivalent_wavevectors": 4, "frequency_cm-1": 105, "speed_km_per_s": 6.9, "lifetime_ps": 46, "percent_of_heat": 5.5}, {"branch": 3, "at": "q = (0, 0, 1/5)", "equivalent_wavevectors": 2, "frequency_cm-1": 105, "speed_km_per_s": 12, "lifetime_ps": 29, "percent_of_heat": 4.9}, {"branch": 2, "at": "q = (0, 0, 1/5)", "equivalent_wavevectors": 2, "frequency_cm-1": 73, "speed_km_per_s": 8.2, "lifetime_ps": 55, "percent_of_heat": 4.1}, {"branch": 1, "at": "q = (0, 0, 1/5)", "equivalent_wavevectors": 2, "frequency_cm-1": 69, "speed_km_per_s": 8.4, "lifetime_ps": 48, "percent_of_heat": 3.7}, {"branch": 2, "at": "q = (1/5, 1/3, 1/5)", "equivalent_wavevectors": 8, "frequency_cm-1": 136, "speed_km_per_s": 5.9, "lifetime_ps": 22, "percent_of_heat": 3.6}, {"branch": 4, "at": "q = (0, 1/3, 1/5)", "equivalent_wavevectors": 4, "frequency_cm-1": 161, "speed_km_per_s": 11, "lifetime_ps": 12, "percent_of_heat": 3.5}, {"branch": 2, "at": "q = (1/5, 0, 0)", "equivalent_wavevectors": 2, "frequency_cm-1": 100, "speed_km_per_s": 8.1, "lifetime_ps": 31, "percent_of_heat": 3.5}], "heat_capacity_weighted_anharmonic_linewidth_percent_of_frequency": 0.32, "cubic_forces_at_classical_thermal_displacements_percent_of_harmonic": 12, "four_phonon_percent_of_heat_carrying_phonons_scattering": 6, "tunnelling_percent_of_conductivity": 2}, "ground_state": {"method": "r²SCAN", "program": "dft", "energy_above_hull_meV_per_atom": 22, "magnetic_order": "none"}, "notes_on_the_results": {"notes": ["The values by direction aren't settled, since the mesh of phonons is too coarse for them.", "The conductivity would be 10% higher without four-phonon scattering, and 1% lower in the relaxation-time approximation.", "Our own correction for the longest sound waves, which phono3py's mesh samples poorly, gives 20% of the conductivity.", "The grains' walls are taken to scatter every phonon. The conductivity in grains includes 0.56 W/(m K) of tunnelling, which was calculated again with the walls' scattering added to the modes' widths.", "By the fitted force constants, the lowest optical mode at Γ is 142 cm⁻¹, moving the atoms mostly along a, with 73% of its kinetic energy on Ca, 16% on Mg and 10% on B; and the lowest mode of the waves that double the cell, at the zone-boundary point q = (0, 0, 1) ≡ (0, 1, 0), is 126 cm⁻¹, moving the atoms mostly along a, with 98% of its kinetic energy on Ca. A mode can be low because its atoms are heavy, so these shares needn't show which atom is held most loosely.", "A separate calculation of its harmonic spectrum, by frozen waves, found no imaginary mode at its own wavevectors."]}, "run_times": {"this_property": ["Drawing of randomly displaced supercells: 3 s on 4 vCPUs (AMD EPYC).", "r²SCAN single point, 50 runs: from 7 s (96 atoms, 6 k-points) to 35 s (160 atoms, 12 k-points) on 16 vCPUs, summing to 14 min.", "r²SCAN DFPT permittivity and Born charges with their ground state (32 atoms, 72 k-points, further k-points of its own for the field's response): 28 s on 16 vCPUs (AMD EPYC).", "phono3py and FourPhonon, phonon Boltzmann transport with three-phonon scattering and randomly sampled four-phonon processes, after a fit of force constants to given forces (32 atoms, 150 three-phonon q-points): 7.0 min on 16 vCPUs (Intel Xeon).", "Together these used 5.7 vCPU-hours."]}}